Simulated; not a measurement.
{"material": "amorphous In₅₅Sn₂₄Ga₂₁ oxide", "family": "amorphous oxide semiconductors", "design": {"base": "In", "second": "Sn", "second_percent": 24, "third": "Ga", "third_percent": 21, "fourth": null, "fourth_percent": 0}, "nominal_atomic_percent": {"Ga": 8.02, "In": 20.99, "O": 61.83, "Sn": 9.16}, "method": "One cell of this glass, which learned potentials quenched from the melt and DFT then relaxed. One cell's values scatter about the glass's. Springs kept the hot anions from pairing. So fast a quench leaves more disorder than a real glass has, and the composition may really crystallise or unmix. VASP then calculated the cells in r²SCAN+rVV10 at one k-point, without spin. A cell counts as relaxed if no force is over 0.15 eV/Å. A learned potential proposes how the ions follow a strain or a field, and directions in which it slides are pinned. That can leave one cell's modulus a fifth too high. The moduli are Voigt's averages, an upper bound. Neighbours are counted within 1.32 times the cation's usual distance to its three nearest anions, and their means are over the cations. The mean bond length averages each kind of bond's median. The formation energy is from the elements' crystals and molecules, whose runs had their own cutoff and k-meshes, with no correction. The electrons' responses are plain r²SCAN's. ε∞ is from our DFT code, by perturbation theory on a 3×3×3 mesh, with the cells as VASP had relaxed them. The ions' part of κ is VASP's, with Born charges from a finite field at one k-point. The spectrum is VASP's, of independent electrons on a 3×3×3 mesh, with the empty bands raised by HSE06's shift. Tauc's line is fitted where α is 30,000 to 200,000 per cm, and no gap is given where it ends well below the cells' lowest transitions. The index is at 633 nm, from our DFT code's ε∞, with that spectrum's dispersion.", "check_against_measurements": {"summary": "Against measurements on dense films and bulk glasses of oxides and oxynitrides, this method's mean error, and its root-mean-square error in a change, were: density 1% low and 5% (45 cases); Young's modulus 18% low and 21% (29 cases); index 1% high and 3% (34 cases); dielectric constant κ 3% low and 37% (76 cases); Tauc gap 13% low and 23% (31 cases, and 1 with no value). Over amorphous materials of all sorts, they were 1% high and 2% for 50 bond lengths, and 1% high and 13% for 53 coordination numbers. No formation energy or thermal conductivity was compared. Those cases had ε∞ from VASP's finite field at one k-point, so the index and κ with our DFT code's ε∞ haven't been compared with measurements.", "properties": {"density": {"bar": "met", "least_change_taken_as_resolved": "12%"}, "Young's modulus": {"bar": "missed, with an error in a change of 21% (23% among films), against a bar of 11% and 64% for predicting no change", "least_change_taken_as_resolved": "26%"}, "refractive index": {"bar": "missed, with an error in a change of 4.1% among films, against a bar of 3.5% and 19% for predicting no change", "least_change_taken_as_resolved": "7%"}, "dielectric constant κ": {"bar": "missed, with an error in a change of 37% (45% among films), against a bar of 15% and 90% for predicting no change", "least_change_taken_as_resolved": "57%"}, "mean bond length": {"bar": "missed, with an error in a change of 2.7% among films, against a bar of 2% and 22% for predicting no change", "least_change_taken_as_resolved": "4%"}, "mean coordination number": {"bar": "missed, with an error in a change of 13% (15% among films), against a bar of 10% and 69% for predicting no change", "least_change_taken_as_resolved": "17%"}}}, "atoms_in_the_cell": {"Ga": 8, "In": 20, "O": 60, "Sn": 9}, "density_g_per_cm3": 6.427, "youngs_modulus_gpa": 115.653, "mean_coordination": 5.432, "mean_bond_length_angstrom": 2.084, "formation_energy_ev_per_atom": -1.829, "static_dielectric_constant": 14.023, "refractive_index": 2.102, "bulk_modulus_gpa": 110.056, "shear_modulus_gpa": 43.647, "electronic_dielectric_constant": 4.197, "hse06_gap_between_levels_at_gamma_ev": 2.519, "failures": [], "structure_from_the_learned_potential": {"cubic_cell_side_angstrom": 10.826, "positions_angstrom": {"Ga": [[5.869, 8.705, 8.57], [5.03, 2.792, 6.785], [3.441, 7.184, 9.654], [9.292, 8.738, 2.278], [2.96, 0.47, 8.581], [1.548, 1.1, 4.453], [9.104, 7.887, 7.986], [0.816, 2.796, 7.165]], "In": [[5.305, 1.375, 10.119], [9.697, 3.637, 3.381], [0.227, 7.702, 10.138], [4.377, 7.602, 3.464], [9.687, 6.661, 4.701], [2.878, 1.746, 1.38], [3.287, 3.843, 9.274], [0.065, 4.031, 10.422], [8.186, 2.425, 10.659], [2.456, 4.02, 4.35], [4.806, 4.717, 1.236], [5.27, 1.993, 3.75], [6.167, 7.512, 0.668], [6.428, 4.992, 4.027], [10.723, 1.137, 1.447], [0.979, 5.897, 7.171], [8.3, 9.958, 10.378], [2.988, 9.541, 1.005], [1.275, 8.829, 4.495], [8.762, 3.416, 6.959]], "O": [[2.735, 6.793, 8.027], [7.11, 0.841, 3.461], [6.835, 2.369, 7.121], [0.071, 1.873, 3.473], [10.728, 7.664, 3.005], [1.373, 4.064, 8.572], [10.655, 4.303, 6.407], [2.153, 8.155, 10.565], [1.658, 0.044, 1.815], [9.772, 8.706, 0.496], [8.649, 2.533, 4.857], [1.286, 1.236, 8.46], [5.584, 9.358, 4.145], [0.539, 4.966, 3.6], [7.694, 5.11, 7.362], [5.915, 9.197, 6.726], [5.739, 10.656, 8.707], [8.054, 10.347, 5.687], [2.703, 10.42, 4.465], [7.435, 9.006, 1.345], [5.522, 6.868, 8.058], [9.427, 10.574, 2.56], [9.777, 0.721, 10.447], [3.489, 7.995, 5.413], [10.079, 1.721, 6.979], [5.12, 0.913, 5.819], [4.006, 2.044, 8.26], [0.47, 7.375, 5.743], [6.489, 5.651, 10.704], [4.698, 0.804, 2.071], [4.827, 8.343, 10.059], [9.364, 3.388, 9.229], [4.994, 3.623, 5.107], [1.202, 2.652, 0.589], [2.423, 7.976, 2.734], [0.492, 5.885, 0.525], [6.47, 3.147, 9.743], [3.647, 5.552, 10.465], [4.105, 2.97, 0.203], [5.673, 6.365, 2.393], [9.436, 3.072, 1.355], [5.739, 6.661, 5.141], [10.362, 9.224, 8.558], [5.984, 3.601, 2.548], [8.468, 5.178, 4.029], [1.947, 2.392, 5.779], [4.821, 8.919, 1.737], [6.989, 0.662, 0.411], [8.287, 0.227, 8.479], [8.49, 7.573, 6.321], [3.427, 0.319, 10.397], [2.948, 2.237, 3.433], [4.736, 4.476, 7.754], [2.698, 5.311, 5.891], [10.291, 6.574, 8.59], [7.645, 8.319, 9.155], [8.272, 8.034, 3.698], [3.164, 9.898, 7.497], [0.144, 10.597, 4.967], [3.099, 5.262, 2.65]], "Sn": [[6.445, 5.036, 8.821], [6.237, 10.396, 2.224], [6.849, 0.389, 7.084], [1.35, 6.277, 2.284], [7.097, 8.481, 5.223], [10.292, 0.403, 8.453], [4.125, 9.938, 5.78], [4.196, 6.39, 6.613], [9.168, 0.653, 4.372]]}}, "structure_relaxed_by_dft": {"cubic_cell_side_angstrom": 10.805, "positions_angstrom": {"Ga": [[5.861, 8.705, 8.569], [4.987, 2.781, 6.771], [3.458, 7.185, 9.646], [9.294, 8.725, 2.276], [2.947, 0.454, 8.561], [1.547, 1.096, 4.423], [9.08, 7.852, 7.986], [0.801, 2.791, 7.132]], "In": [[5.282, 1.365, 10.124], [9.679, 3.645, 3.361], [0.26, 7.696, 10.102], [4.375, 7.546, 3.46], [9.679, 6.639, 4.702], [2.857, 1.751, 1.364], [3.258, 3.837, 9.274], [0.032, 4.043, 10.381], [8.164, 2.418, 10.619], [2.465, 4.019, 4.338], [4.844, 4.7, 1.231], [5.235, 1.976, 3.738], [6.186, 7.485, 0.674], [6.42, 4.96, 4.045], [10.694, 1.147, 1.431], [0.97, 5.882, 7.165], [8.303, 9.938, 10.373], [2.995, 9.534, 1.057], [1.279, 8.809, 4.501], [8.728, 3.427, 6.92]], "O": [[2.713, 6.792, 8.029], [7.076, 0.832, 3.464], [6.81, 2.377, 7.099], [0.072, 1.89, 3.454], [10.718, 7.641, 3.005], [1.352, 4.062, 8.542], [10.611, 4.31, 6.358], [2.17, 8.142, 10.588], [1.637, 0.056, 1.841], [9.795, 8.705, 0.494], [8.605, 2.547, 4.828], [1.271, 1.22, 8.418], [5.573, 9.327, 4.147], [0.558, 4.957, 3.57], [7.644, 5.114, 7.32], [5.914, 9.185, 6.722], [5.719, 10.655, 8.698], [8.032, 10.332, 5.673], [2.708, 10.399, 4.455], [7.446, 8.979, 1.352], [5.484, 6.864, 8.075], [9.398, 10.573, 2.549], [9.762, 0.737, 10.402], [3.476, 7.969, 5.406], [10.033, 1.714, 6.938], [5.091, 0.913, 5.809], [3.971, 2.041, 8.247], [0.465, 7.375, 5.757], [6.523, 5.628, 10.688], [4.671, 0.769, 2.042], [4.836, 8.352, 10.072], [9.316, 3.393, 9.177], [4.949, 3.626, 5.091], [1.198, 2.647, 0.528], [2.426, 7.978, 2.737], [0.509, 5.88, 0.511], [6.44, 3.138, 9.726], [3.679, 5.547, 10.452], [4.1, 2.968, 0.212], [5.711, 6.331, 2.404], [9.415, 3.095, 1.325], [5.735, 6.638, 5.156], [10.355, 9.196, 8.532], [5.985, 3.567, 2.554], [8.451, 5.181, 4.006], [1.952, 2.387, 5.758], [4.831, 8.869, 1.751], [6.978, 0.652, 0.418], [8.265, 0.196, 8.453], [8.474, 7.545, 6.315], [3.397, 0.305, 10.383], [2.954, 2.237, 3.41], [4.704, 4.473, 7.742], [2.676, 5.304, 5.888], [10.261, 6.531, 8.596], [7.633, 8.29, 9.163], [8.271, 8.025, 3.702], [3.172, 9.846, 7.486], [0.139, 10.576, 4.958], [3.133, 5.293, 2.661]], "Sn": [[6.422, 5.021, 8.801], [6.23, 10.36, 2.224], [6.826, 0.398, 7.07], [1.368, 6.278, 2.267], [7.086, 8.454, 5.22], [10.263, 0.395, 8.408], [4.126, 9.903, 5.762], [4.178, 6.373, 6.614], [9.146, 0.663, 4.37]]}}, "run_times": ["r²SCAN response to a field in our DFT code, 4 runs (97 to 102 atoms): 25 to 36 s each on one H100."]}